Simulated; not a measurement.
{"formula": "TaPdPt4", "space_group": "C2/m", "property": "orbital make-up of the electronic states", "method": {"name": "r²SCAN, with Löwdin's projections of the states", "program": "our DFT code", "known_error": "In our tests on 61 crystals, our DFT code and VASP agreed within 0.05 eV on a centre and 1 point on a share nine times in ten, but another choice of orbitals often changes a share by 10 to 60% of itself, and typically moves a centre by 0.1 eV, or by 0.3 for an early metal's d and 0.7 for a metal's p."}, "notes": ["Our DFT code projects the states on free atoms' orbitals, made orthogonal by Löwdin's method, and our own script averages over energy, so counts and shares are approximate.", "A shell's centre is the mean energy of the middle 80% of its filled states, over all its element's atoms, and its marks are the means around their 10% and 90% points. Its count includes its share of the bonds, so a formally empty shell has one too.", "Energies are from the Fermi level, and states are counted down to −12 eV, or −17 for Ta 5d. A shell may have gaps between its marks, so its centre is a mean and needn't be a level. Weight in a distant band can pull a mark far out, and the centre too.", "Densities of states are of both spins, and are converged to about 5%, except beside narrow peaks and in dips. Those at the Fermi level are averaged over about 0.1 eV, so beside a steep edge they take in its tail.", "The rest of the states lies in shells that aren't named, such as most elements' outer s, or in no orbital, as between the atoms. Most metals' empty p shells aren't projected on, so their neighbours' counts and shares take in part of that weight.", "These states are calculated without spin–orbit coupling, which would split Pt 5d and Ta 5d."], "values": {"filled_shells": {"Ta 5d": {"electrons_per_atom": 3.7, "centre_eV": -3.8, "lower_mark_eV": -6.5, "upper_mark_eV": -1.0}, "Pd 4d": {"electrons_per_atom": 9.2, "centre_eV": -3.35, "lower_mark_eV": -5.8, "upper_mark_eV": -1.1}, "Pt 5d": {"electrons_per_atom": 8.9, "centre_eV": -3.57, "lower_mark_eV": -6.1, "upper_mark_eV": -1.0}}, "states_at_the_fermi_level_per_eV_per_atom": 0.56, "mean_states_per_eV_per_atom_in_ranges_from_the_fermi_level": {"−1.5 to 0 eV": 0.95, "−0.3 to 0 eV": 0.71, "0 to 0.3 eV": 0.55, "0 to 1.5 eV": 0.46}, "shares_at_the_fermi_level_percent": {"Pt 5d": 55, "Pd 4d": 17, "Ta 5d": 13, "the rest": 15}, "states_at_the_fermi_level_per_eV_per_atom_of_its_element": {"Ta 5d": 0.45, "Pd 4d": 0.56, "Pt 5d": 0.46}}, "structure": {"cell": {"a": 9.008, "b": 3.889, "c": 5.597, "beta": 109.03}, "sites": [["Ta", "2a", 0, 0, 0], ["Pd", "2c", 0, 0, 0.5], ["Pt", "4i", 0.3349, 0, 0.1676], ["Pt", "4i", 0.3413, 0, 0.6756]], "relaxed_in": "r²SCAN", "starting_structure": "a calculated one from the Alexandria database"}, "ground_state": {"method": "r²SCAN", "program": "our DFT code", "energy_above_hull_meV_per_atom": 15, "magnetic_order": "none"}, "notes_on_the_results": {"notes": ["Within 1.5 eV of the Fermi level the density of states, per eV and atom and averaged over about 0.1 eV, is highest (1.36) at −1.45 eV. Within 1.5 eV of the Fermi level it is lowest (0.29) at +1.00 eV."]}, "run_times": {"this_property": ["Our DFT code, r²SCAN single point with density of states (6 atoms, 700 k-points, 4,693-point k-mesh for the density of states): 36 s on 16 vCPUs (AMD EPYC)."]}}